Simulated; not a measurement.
{"formula": "CsCr2TiO8", "space_group": "C2/m", "property": "Bader charges", "method": {"name": "r²SCAN+U (U = 1 eV on Cr and 1.4 eV on Ti), with Bader's analysis of the density", "program": "our DFT code", "known_error": "In our tests on over 100 crystals, our DFT code's and VASP's mean charges of an element differed by 0.01 e in the median, and by about 0.3 e at most, in perchlorates, where our DFT code's match a calculation with all the electrons."}, "notes": ["Sites are numbered by element in the order of the structure's list, and are given only where an element's atoms differ by 0.05 e or more.", "A Bader charge is not an oxidation state: in a salt it's usually smaller, and in an alloy it also counts how the atoms share the space.", "Our own script averages the atoms' charges, and gives any maximum of the density on a bond between two like atoms of a non-metal or metalloid to those atoms.", "Electrons between the atoms, as in an electride, count as an atom's unless the density has a maximum there.", "The remaining notes are on the crystal's structure and ground state.", "r²SCAN+U can choose the wrong magnetic order, or give one to a crystal that really has none."], "caution": "The crystal's structure or ground state is in some doubt; see the notes after the results.", "values": {"mean_charges_e": {"Cs": 0.93, "Cr": 2.18, "Ti": 2.4, "O": -0.96}, "charges_of_unlike_sites_e": {"O1": -0.97, "O2": -0.84, "O3": -1.02}, "mean_basin_volumes_Å3": {"Cs": 36.0, "Cr": 7.6, "Ti": 7.0, "O": 17.1}}, "structure": {"cell": {"a": 9.035, "b": 5.504, "c": 8.447, "beta": 94.37}, "sites": [["Cs", "2a", 0, 0, 0], ["Cr", "4i", 0.3635, 0, 0.6945], ["Ti", "2c", 0, 0, 0.5], ["O", "4i", 0.2082, 0, 0.5748], ["O", "4i", 0.3262, 0, 0.8769], ["O", "8j", 0.0387, 0.2488, 0.3423]], "relaxed_in": "r²SCAN+U (U = 1 eV on Cr and 1.4 eV on Ti)", "starting_structure": "a calculated one from the Alexandria database"}, "ground_state": {"method": "r²SCAN+U", "program": "our DFT code", "energy_above_hull_meV_per_atom": 55, "magnetic_order": "ferromagnetic", "kind_of_order_is_decided_in_this_method": false}, "notes_on_the_results": {"notes": ["The basins leave out 7% of the cell, where the density is under 0.001 electrons per bohr³.", "The remaining notes are on the crystal's structure and ground state.", "The magnetic order is undecided, since the lowest states are too close to rank with confidence.", "The ground state's Fermi level lies about 0.5 eV above a gap of about 1.7 eV, with 1 electron between them for every 12 atoms.", "The crystal comes out as a metal with its U, which suits insulators: a U favours moments, and an order of charges or orbitals that would open a gap can be missed."]}, "run_times": {"this_property": ["Our DFT code, r²SCAN+U single point with Bader charges (12 atoms, 480 k-points, spin-polarised): 22 s on 16 vCPUs (AMD EPYC)."]}}